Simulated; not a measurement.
{"formula": "BaAuGa11", "space_group": "C2/m", "property": "plasma frequency and Fermi velocity", "method": {"name": "r²SCAN", "program": "The DFT code and BoltzTraP2 26.3.1", "known_error": "In our tests on 28 metals, its plasma frequencies missed the measured ones by 13% in the median and were mostly too high, most of all in the magnets Fe and FeSn, at 1.7 and 2.6 times the measured."}, "notes": ["BoltzTraP2 interpolated the bands from 5140 irreducible k-points. The sums over the Fermi surface are at 300 K, without spin–orbit coupling. The plasma frequency is Drude's, unscreened. All electrons are taken to have one mean free path λ, which isn't calculated. Correlations that make electrons heavier are left out."], "structure": {"cell": {"a": 5.292, "b": 12.627, "c": 8.167, "beta": 109.32}, "sites": [["Ba", "2a", 0, 0, 0], ["Au", "2d", 0, 0.5, 0.5], ["Ga", "2c", 0, 0, 0.5], ["Ga", "4e", 0.25, 0.25, 0], ["Ga", "8j", 0.1245, 0.3858, 0.2407], ["Ga", "8j", 0.1799, 0.1789, 0.3655]], "relaxed_in": "r²SCAN", "starting_structure": "a calculated one from the Alexandria database"}, "values": {"plasma_frequency_eV": 5.71, "rms_fermi_velocity_1e5_m_per_s": 8.54, "resistivity_times_mean_free_path_1e-16_ohm_m2": 13.9, "lowest_plasma_frequency_eV": 5.13, "highest_plasma_frequency_eV": 6.21, "resistivity_times_mean_free_path_along_best_axis_1e-16_ohm_m2": 11.9, "resistivity_times_mean_free_path_along_worst_axis_1e-16_ohm_m2": 16.0}, "ground_state": {"method": "r²SCAN", "program": "dft", "energy_above_hull_meV_per_atom": 158, "magnetic_order": "none"}, "notes_on_the_results": {"notes": ["The plasma frequency is 6.21 eV at 5° from a, 5.72 at 5° from the normal to the ab plane and 5.13 along b, with a root mean square of 5.71. On their own k-mesh, these sums have 0.34 states per eV and atom at the Fermi level.", "The resistivity times λ is 11.9 × 10⁻¹⁶ Ω m² along a, 14.3 normal to the ab plane and 16.0 along b, with a harmonic mean of 13.9."]}, "run_times": {"this_property": ["r²SCAN single point with band energies, 11 runs (13 atoms, 192 k-points): from 13 s (bands at 97 k-points) to 2.0 min (bands at 1,713 k-points) on 16 vCPUs, summing to 8.0 min.", "BoltzTraP2, band interpolation and Boltzmann transport, 4 runs (13 atoms, 7 bands): from 15 s (97 irreducible k-points) to 42 s (1,778 irreducible k-points) on 4 vCPUs, summing to 96 s.", "BoltzTraP2, band interpolation and Boltzmann transport (13 atoms, 7 bands, 5,140 irreducible k-points): 90 s on 32 vCPUs (AMD EPYC).", "Together these used 3.0 vCPU-hours."]}}